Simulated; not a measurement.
{"formula": "MgSiP2", "space_group": "I-42d", "property": "second-order optical susceptibility", "method": {"name": "r²SCAN perturbation theory to third order, for the electrons at low frequency with the ions held", "program": "The DFT code, with our own scripts for the figures over directions", "known_error": "In our tests on 17 crystals with gaps over 1.5 eV in r²SCAN, a main entry was typically 15% from the one measured with infrared light and at worst 3 times it, in NaNO₂, and small entries were far rougher."}, "notes": ["The response has local fields but no excitons, and keeps r²SCAN's own gap, which is about 1.6 eV on its k-mesh, though a mesh can miss the band edges.", "d is half of χ⁽²⁾, in Voigt's notation with x, y and z along a, b and c. Symmetry, and Kleinman's at low frequency, gives the entries that aren't listed, and all change sign in the inverted crystal.", "A powder's d is Kurtz and Perry's root mean square over orientations, which ignores phase matching. The largest d is a size, without its sign.", "Miller's ratio is the powder's d over the cube of the mean linear susceptibility.", "The remaining notes are on the crystal's structure and ground state.", "The gap in r²SCAN is typically 20 to 30% too narrow, by our tests."], "caution": "Some of these results are doubtful; see the notes after them.", "structure": {"cell": {"a": 5.721, "c": 10.195}, "sites": [["Mg", "4a", 0, 0, 0], ["Si", "4b", 0, 0, 0.5], ["P", "8d", 0.2927, 0.25, 0.125]], "relaxed_in": "r²SCAN", "starting_structure": "a calculated one from the Open Quantum Materials Database"}, "values": {"powder_d_pm_per_V": 33.3, "largest_d_with_pump_and_harmonic_polarised_alike_pm_per_V": 45.5, "light_polarised_for_that_d": "at θ = 55° from z and φ = 45° from x", "d_pm_per_V": {"d14": 39.4}, "refractive_indices_for_light_polarised": {"across c": 2.76, "along c": 2.815}, "miller_ratio_pm_per_V": 0.11}, "ground_state": {"method": "r²SCAN", "program": "dft", "energy_above_hull_meV_per_atom": 0, "magnetic_order": "none"}, "notes_on_the_results": {"notes": ["The k-points, the basis and the real-space grids leave an error of up to about 12% of the largest entry of χ⁽²⁾. That is the program's own bound, whose part from the k-points was 2 to 25 times the true error in our tests."]}, "run_times": {"this_property": ["r²SCAN DFPT Raman tensors and χ⁽²⁾ with their ground state (8 atoms, 4×4×4 k-mesh, 6×6×6 k-mesh for the field's response in a reduced basis): 3.0 min on 16 vCPUs (AMD EPYC)."]}}